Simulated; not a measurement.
{"formula": "Pb2NbO2(SeO3)2Cl", "space_group": "P2_1", "property": "point defect", "of": {"defect": "Pb on Nb's site"}, "method": {"name": "r²SCAN supercell at one k-point, searched from several starting structures in PBEsol, relaxed in VASP, given its energies by single points in our DFT code, corrected for its size, and set against HSE06's band edges", "program": "VASP 6.6.1 for the supercells' structures, with our DFT code for their energies, our DFT code for the band edges and the permittivity, and pydefect 0.10.1 for the correction", "known_error": "This sort of defect wasn't checked systematically, but donors' levels deeper than 0.1 eV were 0.4 eV from measured ones on average, and anion vacancies' 0.6 eV, and localised holes were up to 0.8 eV too deep; formation energies were 0.5 eV off for Schottky and Frenkel pairs, nearly all in halides, and a like calculation of neutral oxygen vacancies was 0.8 eV off. All those tests but the oxygen vacancies' had VASP's energies for the supercells, and not our DFT code's. The cells weren't relaxed again in our DFT code, which would usually change the energies only slightly. A capture's relaxation and emission peak are more sensitive to that."}, "notes": ["Charges from +1 to −1 were calculated, in a supercell of 56 atoms whose images lie 10.2 Å apart. There, at one mean-value k-point, away from Γ, VASP relaxed nine defect structures with PBEsol, and then, with r²SCAN, the best at each charge that the defect held. A relaxation stops, often at its first step in the second functional, once it is predicted to gain under 4 meV more in the first or 8 meV in the second, and that gain is counted. One that runs out of steps may have up to 50 meV left. The size correction (after Kumagai and Oba) uses a static permittivity of 13 to 29 by axis.", "Cl₂ and O₂ are taken as no richer than at 1000 K and 1 bar, and all else is at 0 K.", "The remaining notes are on the crystal's structure and ground state.", "The gap in r²SCAN is typically 20 to 30% too narrow, by our tests."], "caution": "Some of these results are doubtful; see the notes after them.", "structure": {"cell": {"a": 8.656, "b": 5.429, "c": 10.803, "beta": 112.31}, "sites": [["Pb", "2a", 0.1837, 0, 0.202], ["Pb", "2a", 0.3122, 0.4523, 0.5213], ["Nb", "2a", 0.342, 0.4465, 0.9302], ["Se", "2a", 0.1142, 0.9479, 0.7932], ["Se", "2a", 0.483, 0.4443, 0.2715], ["Cl", "2a", 0.1421, 0.9306, 0.4523], ["O", "2a", 0.0918, 0.3998, 0.2654], ["O", "2a", 0.1262, 0.2184, 0.8807], ["O", "2a", 0.1759, 0.7344, 0.923], ["O", "2a", 0.3185, 0.3815, 0.1267], ["O", "2a", 0.3289, 0.505, 0.7648], ["O", "2a", 0.421, 0.6967, 0.3339], ["O", "2a", 0.4383, 0.2198, 0.3672], ["O", "2a", 0.4695, 0.1415, 0.9637]], "relaxed_in": "r²SCAN", "starting_structure": "a measured one from the Crystallography Open Database"}, "values": {"host_band_gap_eV": 3.59, "stable_charges": [0, -1], "further_charges_may_be_stable": true, "transition_levels": [{"charges": "0/-1", "above_valence_band_eV": 1.06, "below_conduction_band_eV": 2.54, "kind": "hole localised at the defect"}], "formation_energy_with_fermi_level_at_valence_band_top_eV": {"0": 3.15, "-1": 4.21}, "formation_energy_with_fermi_level_in_mid_gap_eV": 2.41, "growth_for_these_energies": {"favours_the_defect": "most", "chemical_potentials_from_elements_at_0_K_eV": {"Pb": -2.0, "Nb": -7.42}, "in_equilibrium_with": ["O₂ gas at 1000 K and 1 bar", "solid Pb₃(SeO₃)₂Cl₂ (structure by analogy)", "solid PbNb₂O₆ from the Materials Project", "solid PbSeO₃ from the Materials Project"]}, "opposite_growth": {"chemical_potentials_from_elements_at_0_K_eV": {"Pb": -2.03, "Nb": -7.09}, "in_equilibrium_with": ["Cl₂ gas at 1000 K and 1 bar", "elemental Se", "solid Nb₂O₅ from the Materials Project", "solid Pb₂Nb₂O₃(SeO₃)₄ from the Materials Project"], "adds_to_formation_energy_eV": 0.36}, "unpaired_electrons": {"0": 1, "-1": 0}, "capture_of_a_carrier": {"charge_before": 0, "captures": "electron", "zero_phonon_line_eV": 2.54, "relaxation_energy_eV": 1.05, "mean_phonon_energy_meV": 44, "huang_rhys_factor": 23.7, "classical_barrier_to_nonradiative_capture_eV": 0.53, "emission_peak_if_radiative_eV": 1.49, "emission_width_at_300_K_eV": 0.61}}, "ground_state": {"method": "r²SCAN", "program": "our DFT code", "energy_above_hull_meV_per_atom": 0, "magnetic_order": "none"}, "notes_on_the_results": {"notes": ["Aligned by the mean electrostatic potential, HSE06's valence-band top lies 0.47 eV below r²SCAN's, and its conduction-band bottom 0.40 eV above r²SCAN's, whose gap is 2.73 eV with the supercell's settings. These values leave out spin–orbit coupling, which hardly changes the ground state's gap. Unless it is said below, a deep level stays put while those edges move, so its depth changes by that edge's shift.", "The formation energies and levels are from single points in our DFT code with r²SCAN, at the same k-point, on the structures that VASP relaxed: the perfect cell's and the defect's at charges of +1, 0 and −1, and also as the trapped hole distorts it. The elements' energies are our DFT code's too, as the chemical potentials are. The structures, the spins, the orbitals that decide which states count and the relaxation that follows a capture are VASP's. So are r²SCAN's own gap and band edges above, and the energy by which the perfect crystal traps a carrier, which therefore compares only roughly with the energies here.", "At the level (0/−1) the hole is localised on a single O (one with 2 Pb neighbours). Its energy is taken from the orbital that it empties, in the distorted cell with that orbital filled, since r²SCAN would spread it out, and moves with the valence-band top from r²SCAN to HSE06. It isn't known whether the defect can turn positive, since no starting structure put a second hole into the first one's distortion.", "At a charge of −1, it has 6 O at 2.00 to 2.27 Å, where Nb had 6 O at 1.78 to 2.24 Å. At a charge of 0 the defect has the localised hole. 87% of its orbital is on one O. The O's 2 bonds to Pb, of 2.00 to 2.31 Å, lengthen by between 0.11 and 0.29 Å. The angle between those two bonds opens from 151° to 159°.", "At a charge of 0 the defect can capture an electron from the conduction-band bottom, which frees 2.54 eV. The atoms then move, by 6.1 amu^½ Å in mass-weighted distance, and give 1.05 eV to phonons, so the emission peaks at 1.49 eV. Of that relaxation, 0.38 eV is the correction for the cell's size, mostly for the ions' polarisation beyond it. The motion and its forces are only those within the cell. By the forces that set off that motion, the phonons' mean energy is 44 meV, and so the Huang–Rhys factor is 24. That makes the band 0.51 eV wide at half its height in the cold, and 0.61 eV at 300 K. The two states' parabolas cross 0.53 eV up, which is the classical barrier to capture without light. Any error in HSE06's gap passes into these energies. Stiff modes rule the phonons' mean energy, so the Huang–Rhys factor is a lower bound. The electron is taken from its band's edge, though by this method it first traps itself in this crystal, by 0.17 eV, which would lower the zero-phonon line by as much. In our tests in GaN, this method's emission peaks were 0.15 to 0.9 eV too low.", "At a charge of +1, r²SCAN's own state would be stable. It is left out, since this method can't put a further hole's energy on the same footing as the trapped first one's, so the defect may well turn positive.", "These further numbers aren't settled. A state at a charge of +1 isn't counted, since this method can't put a further, loosely held hole on the same footing as the trapped first one. If it is counted, then by r²SCAN's own states, at +1, 0 and −1, without the trapped one, (+1/−1) lies 0.91 eV above the valence-band top.", "By this method a hole also traps itself in the perfect crystal, by 0.62 eV, so no more than the rest of its depth binds it to the defect.", "No charge more negative than −1 was calculated, so any level at which this Pb takes electrons into its own s shell is missing. Only the nearest neighbours are listed, so longer bonds may be left out. In such a compound of Nb and Pb, HSE06's gap may be too wide as well as too narrow, and the levels' depths err with it. The edges' error also passes into the formation energies of charged states, and of those with a shallow or localised carrier."]}, "run_times": {"this_property": ["Our DFT code, r²SCAN single point (28 atoms, 24 k-points): 23 s on 4 vCPUs (AMD EPYC).", "Our DFT code, r²SCAN single point (28 atoms, 96 k-points): 22 s on 16 vCPUs (AMD EPYC).", "Our DFT code, HSE06 single point with band energies (28 atoms, 30 k-points, bands at 2 k-points): 3.6 min on 32 vCPUs (Intel Xeon).", "Our DFT code, r²SCAN single point with band energies (28 atoms, 50 k-points, bands at 4 k-points): 15 s on 16 vCPUs (AMD EPYC).", "Our DFT code, r²SCAN DFPT Γ-point phonons, permittivity and Born charges with their ground state (28 atoms, 36 k-points, further k-points of its own for the field's response): 2.9 min on 16 vCPUs (AMD EPYC).", "pydefect, finite-size charge corrections, 18 runs: 2 to 3 s each on 4 vCPUs (AMD EPYC), summing to 39 s.", "Our DFT code, r²SCAN single point, 5 runs (56 atoms, 1 k-point): from 22 s to 1.7 min (spin-polarised) on 4 vCPUs (Intel Xeon), summing to 4.5 min.", "Our DFT code, r²SCAN single point with band energies (28 atoms, 50 k-points, bands at 12 k-points): 2.6 min on 4 vCPUs (Intel Xeon).", "Its runs, timed or not, include those on the perfect crystal, and any on an element, but not those behind its hull of competing phases."]}}